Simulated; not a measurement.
{"formula": "CoPt3", "space_group": "Pm-3m", "property": "the elastic constants, and the bulk, shear and Young's moduli", "method": {"name": "small strains, starting from the crystal as relaxed in vdW-DF2", "program": "VASP 6.6.1", "run_in": "vdW-DF2", "as_run": ["VASP strained the relaxed crystal, in vdW-DF2."], "in_general": "The cell is strained slightly along each independent direction, its atoms are relaxed, and the elastic constants are read from the stresses, in the ground state's own method and magnetic order. The moduli are Hill's means for a dense polycrystal at 0 K. They say how a perfect crystal gives at first, and nothing of when it yields or breaks. Our DFT code, VASP or ABINIT gives the forces and stresses, and our own scripts fit the constants to them. Outside our DFT code they also relax the atoms, and they correct VASP's stress for its cutoff."}, "notes": ["VASP strained the relaxed crystal, in vdW-DF2."], "values": {"bulk_modulus_in_GPa": 155, "shear_modulus_in_GPa": 57, "Young's_modulus_in_GPa": 153}, "structure": {"cell": {"a": 4.022}, "sites": [["Co", "1a", 0, 0, 0], ["Pt", "3c", 0, 0.5, 0.5]], "relaxed_in": "vdW-DF2", "starting_structure": "a measured one from the Crystallography Open Database"}, "notes_on_the_results": {"notes": ["Elastic constants in GPa (atoms relaxed under strains of about 2%): C₁₁ = 214, C₁₂ = 125, C₄₄ = 68.0.", "A polycrystal, by Hill's mean: bulk modulus 155 GPa, shear modulus 57.2 GPa, Young's modulus 153 GPa, Poisson's ratio 0.34."]}, "run_times": {"this_calculation": ["The learned potential PET-OMat, finite-difference Hessian to precondition DFT's relaxation, 3 runs (4 atoms): 1 s each on 4 vCPUs (AMD EPYC), summing to 3 s.", "VASP, vdW-DF2 relaxation in a fixed cell for the elastic constants, 3 runs (4 atoms, 18×18×18 k-mesh, spin-polarised, 1 step): 11 to 90 min each on 16 vCPUs, summing to 3.2 h.", "Together these used 51 vCPU-hours."]}}